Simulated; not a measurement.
{"material": "amorphous Lu₀.₇Ba₀.₃O₁.₃₅ on 4H-SiC", "family": "amorphous insulators on GaN and silicon carbide", "design": {"channel": "4H-SiC", "host": "Lu", "guest": "Ba", "share": 0.3, "nitrogen": 0}, "what": "one cell of amorphous Lu₀.₇Ba₀.₃O₁.₃₅", "formula": "Ba12Lu28O54", "method": "Quenched from the melt with the learned potential PET-MAD, which also gave the vibrations, and relaxed with its cell in r²SCAN (our DFT code). The gap with vibrations is from one snapshot, so its difference from the gap at rest is noisy. A gap is at Γ. It passes over one filled level for every 20 anions, and up to as many empty ones that are spread over fewer than ten atoms. The optical permittivity is from r²SCAN in VASP.", "check_against_measurements": {"summary": "Barriers for holes were compared with 18 photoemission values from three groups, mostly of simple oxides on GaN. A change of insulator within one group's values was 0.63 eV off, against 1.03 eV for predicting no change, but among the metal oxides alone it was hardly better than predicting no change. Barriers for electrons failed the same check (1.6 eV off, no better than no change), and oxynitrides, the interface's own dipole and the other properties are unchecked.", "properties": {"barrier for holes": {"bar": "missed, with an error in a change of 0.63 eV, where 0.5 was allowed and predicting no change gives 1.03", "least_change_taken_as_resolved": "0.65 eV"}}, "failed": {"barrier for electrons": "an error in a change of 1.63 eV, against a bar of 0.50 and 1.60 for predicting no change"}}, "known_limit": "Against 12 measured cases on GaN and SiC, ten of this method's conduction edges were within about 0.8 eV, as often high as low. MgO's was about 3 eV too low, and that of an oxide of Al and Ti 1.5 eV too high. So a change in the barrier for electrons between insulators was no better than predicting none.", "caveats": ["By our own rule, a cell is partly crystallised if its cations' strongest Bragg peak is over half a perfect crystal's. Glassy ones have 0.15 to 0.4 of it, and some lie between.", "The hybrid's gaps of these glasses can miss those of real films by about 2 eV either way. Silica's is 9.9 eV against a measured 8.9 (Afanas'ev and Stesmans, 2000), and MgO's barriers on GaN are 2.3 eV for holes and 0.1 for electrons, against a measured 1.2 and 2.8 (Supardan and colleagues, 2019)."], "quench_ps": 13.8, "partly_crystallised": false, "density_g_cm3": 7.765, "optical_permittivity_zz": 3.555, "gap_ev": {"r2scan": 3.549, "hse06": 4.651, "dielectric_dependent_pbe0": 5.662, "dielectric_dependent_pbe0_with_vibrations": 5.501}, "cations": {"Ba": {"anions_around": 5.75, "median_bond_angstrom": 2.746}, "Lu": {"anions_around": 5.643, "median_bond_angstrom": 2.2}}, "largest_force_left_ev_angstrom": 0.013, "structure_from_learned_potential": {"lattice_angstrom": [[11.631, 0.0, 0.0], [0.0, 11.631, 0.0], [0.0, 0.0, 11.631]], "sites_fractional": [["O", 0.8732, 0.5604, 0.1158], ["Lu", 0.1225, 0.2143, 0.5537], ["Lu", 0.6936, 0.8761, 0.5963], ["Lu", 0.4179, 0.1932, 0.6078], ["O", 0.292, 0.8908, 0.7293], ["Ba", 0.9353, 0.8113, 0.8311], ["Lu", 0.4802, 0.6854, 0.3374], ["Lu", 0.1289, 0.0114, 0.0622], ["O", 0.8117, 0.4811, 0.4773], ["Lu", 0.7249, 0.627, 0.4393], ["O", 0.7554, 0.0305, 0.492], ["O", 0.71, 0.4825, 0.7918], ["Lu", 0.2986, 0.4811, 0.0545], ["Ba", 0.356, 0.246, 0.3132], ["Lu", 0.1519, 0.943, 0.6207], ["O", 0.0028, 0.0606, 0.2005], ["O", 0.557, 0.8117, 0.6994], ["O", 0.3244, 0.6138, 0.4098], ["O", 0.4218, 0.3323, 0.0972], ["Lu", 0.7759, 0.7071, 0.1705], ["Lu", 0.6005, 0.0162, 0.3712], ["O", 0.7911, 0.9464, 0.7323], ["O", 0.5127, 0.147, 0.4573], ["Lu", 0.8986, 0.0997, 0.3632], ["O", 0.5519, 0.6067, 0.5], ["O", 0.4797, 0.8054, 0.1923], ["O", 0.7351, 0.0553, 0.246], ["Lu", 0.3996, 0.943, 0.1134], ["O", 0.2973, 0.5578, 0.6638], ["O", 0.4218, 0.8493, 0.9519], ["Ba", 0.6303, 0.2837, 0.8299], ["O", 0.9321, 0.2119, 0.5068], ["O", 0.9, 0.2709, 0.2705], ["O", 0.0128, 0.9557, 0.4537], ["O", 0.2617, 0.0837, 0.5533], ["Lu", 0.5516, 0.4443, 0.1867], ["Lu", 0.074, 0.26, 0.1917], ["O", 0.6397, 0.6114, 0.2627], ["O", 0.6536, 0.6847, 0.9834], ["O", 0.4782, 0.0859, 0.9906], ["O", 0.6469, 0.2908, 0.2287], ["Lu", 0.3244, 0.221, 0.9799], ["Lu", 0.379, 0.0094, 0.8362], ["O", 0.3633, 0.225, 0.7926], ["O", 0.4119, 0.5799, 0.171], ["Lu", 0.8533, 0.0172, 0.0952], ["Ba", 0.0237, 0.2036, 0.861], ["Lu", 0.7631, 0.5473, 0.9474], ["O", 0.4848, 0.4126, 0.3555], ["O", 0.7966, 0.853, 0.0617], ["Lu", 0.2637, 0.3843, 0.7389], ["Ba", 0.8946, 0.4489, 0.686], ["Lu", 0.8644, 0.098, 0.6393], ["O", 0.3999, 0.5752, 0.9258], ["Ba", 0.5409, 0.5955, 0.7324], ["O", 0.098, 0.339, 0.6912], ["Lu", 0.4135, 0.4723, 0.5089], ["Ba", 0.9992, 0.4395, 0.3863], ["O", 0.2203, 0.3685, 0.9259], ["O", 0.1307, 0.2259, 0.3664], ["Lu", 0.5948, 0.15, 0.1312], ["O", 0.9688, 0.3241, 0.0404], ["Ba", 0.2456, 0.7054, 0.8452], ["Lu", 0.4267, 0.8943, 0.5944], ["Lu", 0.0241, 0.5031, 0.0281], ["Ba", 0.1987, 0.0009, 0.3461], ["Ba", 0.6744, 0.3076, 0.4547], ["Lu", 0.4838, 0.693, 0.0399], ["O", 0.8211, 0.2348, 0.7424], ["O", 0.9371, 0.5724, 0.8791], ["O", 0.8014, 0.7367, 0.5715], ["O", 0.4894, 0.0395, 0.6911], ["Ba", 0.1888, 0.6804, 0.2364], ["O", 0.2286, 0.8917, 0.1506], ["O", 0.1683, 0.6167, 0.0271], ["Lu", 0.9549, 0.7817, 0.477], ["O", 0.5522, 0.8603, 0.4538], ["O", 0.6748, 0.4168, 0.0359], ["O", 0.7493, 0.1574, 0.0285], ["O", 0.9814, 0.9917, 0.9618], ["Ba", 0.6439, 0.9082, 0.8946], ["O", 0.8434, 0.7366, 0.3346], ["O", 0.4749, 0.0575, 0.2355], ["O", 0.072, 0.7756, 0.6437], ["O", 0.2897, 0.3261, 0.5509], ["Lu", 0.8031, 0.3147, 0.1211], ["O", 0.1408, 0.4357, 0.1798], ["O", 0.0718, 0.6502, 0.4289], ["Lu", 0.2109, 0.6752, 0.5407], ["O", 0.5137, 0.3599, 0.6257], ["O", 0.231, 0.0643, 0.9225], ["O", 0.0437, 0.0776, 0.6781], ["O", 0.2703, 0.842, 0.4971], ["O", 0.218, 0.1634, 0.1278]]}, "structure_after_r2scan": {"lattice_angstrom": [[11.354, 0.098, -0.011], [0.098, 11.78, 0.739], [-0.011, 0.739, 11.897]], "sites_fractional": [["O", 0.9023, 0.5999, 0.0972], ["Lu", 0.1192, 0.2014, 0.5639], ["Lu", 0.7009, 0.8619, 0.6007], ["Lu", 0.4164, 0.1931, 0.6124], ["O", 0.2688, 0.884, 0.751], ["Ba", 0.9283, 0.8163, 0.899], ["Lu", 0.4768, 0.6377, 0.3027], ["Lu", 0.1275, 0.0205, 0.0859], ["O", 0.8193, 0.4824, 0.4841], ["Lu", 0.7262, 0.6267, 0.4269], ["O", 0.7668, 0.0261, 0.5028], ["O", 0.7249, 0.4888, 0.7936], ["Lu", 0.3139, 0.4845, 0.0356], ["Ba", 0.3531, 0.2708, 0.3134], ["Lu", 0.1386, 0.9244, 0.6191], ["O", 0.0011, 0.0774, 0.2042], ["O", 0.5573, 0.8067, 0.7085], ["O", 0.3114, 0.6112, 0.3861], ["O", 0.4352, 0.3272, 0.0797], ["Lu", 0.7669, 0.7042, 0.1565], ["Lu", 0.6104, 0.0484, 0.38], ["O", 0.8041, 0.914, 0.7358], ["O", 0.5073, 0.1652, 0.4608], ["Lu", 0.9189, 0.103, 0.3763], ["O", 0.5477, 0.6073, 0.4812], ["O", 0.5058, 0.782, 0.1766], ["O", 0.7677, 0.0735, 0.2691], ["Lu", 0.4172, 0.9339, 0.1216], ["O", 0.2985, 0.5471, 0.6425], ["O", 0.426, 0.875, 0.9565], ["Ba", 0.624, 0.2958, 0.8231], ["O", 0.9299, 0.207, 0.5167], ["O", 0.9076, 0.2862, 0.2841], ["O", 0.0288, 0.9521, 0.4529], ["O", 0.2672, 0.0721, 0.5679], ["Lu", 0.5725, 0.4407, 0.1794], ["Lu", 0.0788, 0.2589, 0.1964], ["O", 0.6594, 0.5794, 0.2595], ["O", 0.6684, 0.6699, 0.9899], ["O", 0.455, 0.0972, 0.9907], ["O", 0.6299, 0.2714, 0.2423], ["Lu", 0.3085, 0.2262, 0.9734], ["Lu", 0.3398, 0.0112, 0.8434], ["O", 0.3449, 0.2283, 0.7863], ["O", 0.4277, 0.5706, 0.1422], ["Lu", 0.8377, 0.0071, 0.1209], ["Ba", 0.9869, 0.2006, 0.8631], ["Lu", 0.7781, 0.539, 0.9477], ["O", 0.4804, 0.4351, 0.3464], ["O", 0.7712, 0.8659, 0.0567], ["Lu", 0.244, 0.3787, 0.7258], ["Ba", 0.9161, 0.5303, 0.6751], ["Lu", 0.8607, 0.0787, 0.6473], ["O", 0.4097, 0.5915, 0.9055], ["Ba", 0.5397, 0.597, 0.7183], ["O", 0.0769, 0.3344, 0.6796], ["Lu", 0.4134, 0.468, 0.5068], ["Ba", 0.0062, 0.4279, 0.3979], ["O", 0.2217, 0.3924, 0.9094], ["O", 0.1298, 0.2085, 0.3751], ["Lu", 0.5553, 0.1746, 0.115], ["O", 0.9634, 0.3233, 0.047], ["Ba", 0.2167, 0.6759, 0.8117], ["Lu", 0.4241, 0.9087, 0.6148], ["Lu", 0.0362, 0.4993, 0.0275], ["Ba", 0.2393, 0.0047, 0.3573], ["Ba", 0.6892, 0.3109, 0.4636], ["Lu", 0.4899, 0.7042, 0.0103], ["O", 0.7786, 0.1714, 0.7619], ["O", 0.9555, 0.5757, 0.8739], ["O", 0.8002, 0.7216, 0.5563], ["O", 0.4771, 0.041, 0.7184], ["Ba", 0.1684, 0.6766, 0.2151], ["O", 0.2408, 0.8927, 0.1697], ["O", 0.1768, 0.6196, 0.0155], ["Lu", 0.9512, 0.785, 0.4575], ["O", 0.5531, 0.9062, 0.4845], ["O", 0.7009, 0.4061, 0.0525], ["O", 0.7268, 0.1444, 0.0386], ["O", 0.9733, 0.9919, 0.995], ["Ba", 0.6433, 0.9721, 0.8726], ["O", 0.8332, 0.7508, 0.3159], ["O", 0.4829, 0.0505, 0.2365], ["O", 0.0699, 0.7494, 0.623], ["O", 0.2833, 0.3253, 0.5448], ["Lu", 0.8014, 0.2712, 0.1433], ["O", 0.1627, 0.4243, 0.1709], ["O", 0.0649, 0.6552, 0.4154], ["Lu", 0.2148, 0.6757, 0.5192], ["O", 0.5217, 0.3522, 0.6201], ["O", 0.2002, 0.0883, 0.9299], ["O", 0.0441, 0.0604, 0.6875], ["O", 0.2817, 0.8397, 0.5187], ["O", 0.2253, 0.1657, 0.1359]]}, "run_times": ["r²SCAN and HSE06 on the channel's crystal in our DFT code (8 atoms): 8 s on 16 vCPUs (Intel Xeon).", "melt, quench and vibrations of the glass with PET-MAD, 6 runs (94 atoms): 1,354 to 1,436 s each on 4 vCPUs (AMD EPYC).", "r²SCAN relaxation of the glass in our DFT code, 6 runs (94 atoms): 343 to 1,235 s each on 16 vCPUs (AMD EPYC, Intel Xeon).", "levels of the glass in our DFT code, once with HSE06 and twice with dielectric-dependent PBE0, 6 runs (94 atoms): 731 to 1,010 s each on 16 vCPUs (Intel Xeon).", "melt and quench of the insulator on the channel with PET-MAD, 10 runs (274 atoms): 994 to 2,173 s each on 16 vCPUs (AMD EPYC).", "r²SCAN relaxation of the stack in our DFT code, 10 runs (370 atoms): 342 to 530 s each on 16 vCPUs (AMD EPYC, Intel Xeon)."]}